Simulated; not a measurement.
{"formula": "KMgNiCl6", "space_group": "C2", "property": "effective masses", "method": {"name": "r²SCAN+U+rVV10 without spin–orbit coupling or phonons, as the bare bands' conductivity masses, averaged over each edge's carriers at 300 K", "program": "The DFT code and BoltzTraP2 26.3.1"}, "notes": ["A carrier's mass is the harmonic mean over directions.", "The distance to the next band is the least at one k-point, among the states within 0.1 eV of the edge.", "The moments are held in their order, which a real crystal may have lost at 300 K. Another order, even of nearly the same energy, can halve or double a heavy mass.", "Values are capped at 50 mₑ. A heavier mass is only rough, and the interpolation's noise can make it far too light.", "These masses can depend strongly on the U, and with the same U two codes differed by a quarter in one of our tests. Real carriers in such a crystal may hop as small polarons, which are left out.", "The remaining notes are on the crystal's structure and ground state.", "In our tests on five chlorides and bromides, the gap in r²SCAN with a U was up to 1.5 eV too narrow.", "r²SCAN+U+rVV10 can choose the wrong magnetic order, or give one to a crystal that really has none."], "caution": "Some of these results are doubtful; see the notes after them.", "values": {"electron_mass_mₑ": 6.3, "electron_masses_by_direction_mₑ": {"along b": 2.1, "along [101]": "over 50", "at 5° from [10−1]": "over 50"}, "electron_density_of_states_mass_mₑ": 12, "effective_density_of_conduction_states_at_300_K_per_cm3": 1e+21, "distance_to_the_next_conduction_band_of_its_spin_eV": 1.79, "hole_mass_mₑ": 18, "hole_masses_by_direction_mₑ": {"at 2° from a": 6.9, "at 2° from the normal to the ab plane": "over 50", "along b": "over 50"}, "hole_density_of_states_mass_mₑ": 15, "effective_density_of_valence_states_at_300_K_per_cm3": 1.4e+21, "distance_to_the_next_valence_band_of_its_spin_eV": 0.13}, "structure": {"cell": {"a": 6.418, "b": 10.425, "c": 6.852, "beta": 92.54}, "sites": [["K", "2a", 0, 0, 0], ["Mg", "2b", 0, 0.6741, 0.5], ["Ni", "2b", 0, 0.3289, 0.5], ["Cl", "4c", 0.1342, 0.4856, 0.6941], ["Cl", "4c", 0.172, 0.1815, 0.6885], ["Cl", "4c", 0.1995, 0.815, 0.7155]], "relaxed_in": "r²SCAN+U+rVV10 (U = 2.4 eV on Ni)", "starting_structure": "a calculated one from the Alexandria database"}, "ground_state": {"method": "r²SCAN+U+rVV10", "program": "dft", "energy_above_hull_meV_per_atom": 107, "magnetic_order": "antiferromagnetic"}, "notes_on_the_results": {"notes": ["Electrons: 2.14 mₑ along b, 140 along [101] and 390 at 5° from [10−1], with a harmonic mean of 6.28. Their density-of-states mass, with all bands and valleys, is 12.0 mₑ. At the edge's own wavevector, the next band of its spin lies 1.87 eV higher. Among the states within 0.1 eV of the edge, that vertical distance falls to about 1.79 eV.", "Holes: 6.92 mₑ at 2° from a, 74 at 2° from the normal to the ab plane and 110 along b, with a harmonic mean of 18.0. Their density-of-states mass, with all bands and valleys, is 14.6 mₑ. At the edge's own wavevector, the next band of its spin lies 0.23 eV lower. Among the states within 0.1 eV of the edge, that vertical distance falls to about 0.13 eV.", "HSE06 puts a band edge in another valley, so the masses may differ from these.", "The gap of these bands, 0.47 eV, is well under HSE06's, 1.47, but HSE06 can overstate the gaps of such compounds, so either may be the nearer.", "The real crystal may be a metal, without these band edges.", "The magnetic cell is twice as large as the crystal's primitive cell. That folds the bands, so the next band can be the same one, brought from another wavevector."], "on_the_method": {"known_error": "We have no test on magnets or on bands as narrow as its electrons' and holes', whose masses depend strongly on the functional and the U, and whose real carriers often hop as small polarons."}}, "run_times": {"this_property": ["r²SCAN+U+rVV10 single point with band energies, 5 runs (18 atoms, 96 k-points, spin-polarised): from 34 s (bands at 2 k-points) to 5.4 min (bands at 320 k-points) on 16 vCPUs (Intel Xeon), summing to 14 min.", "BoltzTraP2, band interpolation and Boltzmann transport (18 atoms, 16 bands, 257 irreducible k-points): 5 s on 4 vCPUs (AMD EPYC).", "Together these used 3.6 vCPU-hours."]}}